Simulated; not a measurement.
{"formula": "Sr2ScInTe5", "space_group": "Cmc2_1", "property": "refractive index and optical absorption", "method": {"name": "r²SCAN+rVV10 by independent particles, moved to HSE06's gap, without excitons, local fields, phonons or spin–orbit coupling", "program": "dft", "known_error": "In our tests on 54 crystals with direct gaps over 1.2 eV, it missed the refractive index measured below the gap by 3% on average, while Abbe numbers were about a quarter too high, and absorption near the edge was often only half the measured."}, "notes": ["If p, d or f levels of Te form a band edge, spin–orbit coupling mixes them, which can brighten a weak or forbidden transition, though not one that parity forbids, and can shrink the spread between polarisations.", "The onsets share the error of HSE06's gap. In our tests on 150 semiconductors to which it gave 1 to 4 eV, HSE06 missed the measured gap by 0.3 eV on average, and was up to about 1 eV too narrow in ionic ones.", "The remaining notes are on the crystal's structure and ground state.", "Without spin–orbit coupling, a narrow gap in r²SCAN+rVV10 of a compound of Sb, Te, Hg or Tl can be too wide as well as too narrow.", "With spin–orbit coupling a gap in r²SCAN+rVV10 is usually too narrow, so it needn't be nearer the real one than the gap without."], "caution": "Some of these results are doubtful; see the notes after them.", "structure": {"cell": {"a": 4.373, "b": 19.558, "c": 13.85}, "sites": [["Sr", "4a", 0, 0.1176, 0], ["Sr", "4a", 0, 0.1326, 0.3646], ["Sc", "4a", 0, 0.2113, 0.6581], ["In", "4a", 0, 0.4434, 0.2416], ["Te", "4a", 0, 0.0531, 0.6191], ["Te", "4a", 0, 0.2879, 0.0173], ["Te", "4a", 0, 0.3057, 0.3093], ["Te", "4a", 0, 0.3569, 0.6787], ["Te", "4a", 0, 0.495, 0.9165]], "relaxed_in": "r²SCAN+rVV10", "starting_structure": "a calculated one from the Alexandria database"}, "values": {"refractive_index_at_long_wavelengths": 2.88, "electronic_permittivity": 8.27, "refractive_index_at_589_nm": 3.41, "refractive_index_at_589_nm_by_polarisation": {"along a": 3.5, "along b": 3.23, "along c": 3.52}, "birefringence_at_long_wavelengths": 0.15, "birefringence_at_589_nm": 0.292, "abbe_number": null, "onset_of_direct_absorption_at_1_per_μm_eV": 1.66, "onset_above_band_gap_eV": 0.15, "onset_of_direct_absorption_at_10_per_μm_eV": 2.44, "direct_absorption_at_589_nm_per_μm": 6.9, "efficiency_of_an_ideal_solar_cell_0.5_μm_thick_by_direct_absorption_percent": 25.7}, "ground_state": {"method": "r²SCAN+rVV10", "program": "dft", "energy_above_hull_meV_per_atom": 27, "magnetic_order": "none"}, "notes_on_the_results": {"notes": ["Every transition is moved up by 0.33 eV, which makes the least direct gap 1.61 eV, as in HSE06. The band gap in HSE06 is 1.51 eV, and without phonons nothing is absorbed between the two.", "The transition across r²SCAN+rVV10's least direct gap, at Γ, is weak: its Kane energy 2|p|²/m is 0.90 eV, as a mean over polarisations (0.00 along a, 0.00 along b and 2.7 along c). The first transition at that point whose mean Kane energy is 1 eV or more lies 0.07 eV higher.", "Some polarisation reaches 1 per μm at 1.62 eV, and at 1.79 eV all of them do, a spread of 0.17 eV. By axis, it is first reached at 1.65 eV along a, 1.79 eV along b and 1.62 eV along c.", "Up to 9 eV, the mean ε₂, smoothed by 0.1 eV, has peaks of 8.8 at 3.2 eV and 10 at 5.3 eV.", "Light of 589 nm lies above the direct gap, so the index there is the real part of a complex one, which we haven't tested and which can change fast with the wavelength. The mean index rises by 0.4209 from 656 to 486 nm, for an Abbe number of 5.7, which doesn't count, since the crystal absorbs at or near those wavelengths.", "Sunlight (AM1.5G) offers 28.5 mA/cm² above the band gap of 1.51 eV, of which a film 500 nm thick on a mirror, with no reflection at its front, absorbs 23.1 by direct transitions. With only the radiative loss of a perfect absorber with that gap, a film's efficiency would be 25.7%.", "Spin–orbit coupling, which is left out, narrows the least direct gap by 0.23 eV, and may move the onsets by as much. The absorption at 589 nm could then be much stronger."]}, "run_times": {"this_property": ["HSE06 single point with band energies (18 atoms, 24 k-points, bands at 4 k-points): 59 s on 32 vCPUs (AMD EPYC).", "r²SCAN+rVV10 single point with independent-particle optics (18 atoms, 40 k-points, 20-point k-mesh for the optics, 256 bands, k·p interpolation between the k-points): 3.9 min on 4 vCPUs (AMD EPYC).", "r²SCAN+rVV10 single point with independent-particle optics (18 atoms, 40 k-points, 1 k-point for the optics, 60 empty bands): 2.0 min on 4 vCPUs (AMD EPYC).", "Together these used 55 vCPU-minutes."]}}